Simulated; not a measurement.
{"formula": "Ca2YBiO6", "space_group": "R3", "property": "effective masses", "method": {"name": "r²SCAN without spin–orbit coupling or phonons, as the bare bands' conductivity masses, averaged over each edge's carriers at 300 K", "program": "The DFT code and BoltzTraP2 26.3.1", "known_error": "We have no test on bands as narrow as its holes', whose masses depend strongly on the functional, and whose real carriers often hop as small polarons, while in our tests the electrons' masses of 12 semiconductors were 8% off HSE06's."}, "notes": ["A carrier's mass is the harmonic mean over directions.", "The distance to the next band is the least at one k-point, among the states within 0.1 eV of the edge.", "Spin–orbit coupling on its heavy atoms can change the masses markedly.", "Coordinates of k are in the reciprocal axes of the conventional cell.", "The remaining notes are on the crystal's structure and ground state.", "The gap in r²SCAN is typically 20 to 30% too narrow, by our tests."], "structure": {"cell": {"a": 5.77, "c": 14.835}, "sites": [["Ca", "3a", 0, 0, 0], ["Ca", "3a", 0, 0, 0.4981], ["Y", "3a", 0, 0, 0.2212], ["Bi", "3a", 0, 0, 0.7152], ["O", "9b", 0.0594, 0.3415, 0.7849], ["O", "9b", 0.0678, 0.7001, 0.2893]], "relaxed_in": "r²SCAN", "starting_structure": "a calculated one from the Alexandria database"}, "values": {"electron_mass_mₑ": 0.78, "electron_masses_by_direction_mₑ": {"in the ab plane": 0.8, "along c": 0.75}, "electron_density_of_states_mass_mₑ": 0.75, "effective_density_of_conduction_states_at_300_K_per_cm3": 1.6e+19, "conduction_bottom_at": "Γ", "distance_to_the_next_conduction_band_eV": 3.49, "hole_mass_mₑ": 7.4, "hole_masses_by_direction_mₑ": {"in the ab plane": 7.1, "along c": 8.0}, "hole_density_of_states_mass_mₑ": 15, "effective_density_of_valence_states_at_300_K_per_cm3": 1.4e+21, "valence_top_at": "zone-boundary point k = (0.5, 0, 0.5)", "distance_to_the_next_valence_band_eV": 0.01}, "ground_state": {"method": "r²SCAN", "program": "dft", "energy_above_hull_meV_per_atom": 0, "magnetic_order": "none"}, "run_times": {"this_property": ["r²SCAN single point with band energies (10 atoms, 4×4×4 k-mesh, bands at 60 k-points): 11 s on 4 vCPUs (AMD EPYC).", "r²SCAN single point with band energies, 4 runs (10 atoms, 4×4×4 k-mesh): from 9 s (bands at 320 k-points) to 15 s (bands at 296 k-points) on 16 vCPUs (AMD EPYC), summing to 48 s.", "BoltzTraP2, band interpolation and Boltzmann transport (10 atoms, 7 bands, 482 irreducible k-points): 9 s on 4 vCPUs (Intel Xeon).", "Together these used 14 vCPU-minutes."]}}